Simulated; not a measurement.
{"property": "XPS core-level shifts at a defect", "host": "silicon", "formula": "Si", "space_group": "Fd-3m", "defect": "Bi on a site of Si next to C on a site of Si", "symbol": "Bi_Si–C_Si(+1)", "charge": 1, "series": ["Core-level shifts of C in silicon", "Core-level shifts of Bi in silicon", "Core-level shifts of the host's atoms around a guest on a site of Si next to C on a site of Si in silicon"], "method": "Every value is calculated by DFT, and not measured, in the plane-wave PAW program VASP 6.6.1. The cell has 216 sites, on a lattice from r²SCAN in our DFT code, with one mean-value k-point, a cutoff of 410 eV and the PAW files Bi_d, C and Si_GW. The start is the lowest state of this charge in an earlier search of many sites, shapes and spins, in r²SCAN and HSE06. Its relaxation is in the meta-GGA r²SCAN, as a closed shell. That state's bonds, charges and core levels are used to choose at most three atoms, within 5.5 Å of the defect. On that structure, r²SCAN, the screened hybrid HSE06 and the GGA PBEsol give each one's binding energy as the difference of two total energies (ΔSCF), without and with a whole core hole. Its electron leaves the cell, the valence electrons relax, and the atoms and the other core electrons are held. The hole has no spin, and there is no spin–orbit coupling. Such an energy holds a constant of the PAW file, so only its shift is given, from a reference in the same supercell. Our own code aligns each cell with the perfect one by its far atoms' core levels, and takes out the potential of a charged defect's images, as Kumagai and Oba's point charges (Phys. Rev. B 89, 195205) in the crystal's calculated static permittivity. The warm-ups start from neutral atoms' density, which in a charged cell draws a harmless warning from VASP's mixer (BRMIX).", "definitions": "A positive shift is to a higher binding energy. It's that between two peaks of one sample, with one Fermi level, in the limit of few defects. A defect that moves the Fermi level also moves all the peaks together, which isn't counted. A charged defect's own potential is counted, with no screening by free carriers or by a nearby defect of the other sign. The initial-state part is from the Kohn–Sham core level in the ground state, and the screening part is the rest, which is negative where the electrons screen the hole better than at the reference. The final state is the one that an SCF with a closed shell reached, and there are no satellites, widths or intensities. Few atoms lie beside a dilute defect, so a shift doesn't show that its peak could be seen. A small v is a vacancy.", "lab_check": "This method missed its lab check, whose mark was a mean miss of 25%. On 36 shifts of a host's atom with one or two known bonds changed, r²SCAN's mean miss was 0.63 eV, or 56% of the measured shifts' mean size (59% in HSE06 and 52% in PBEsol). Of the 34 that were measured at 0.3 eV or more, it gave 33 the right sign and 1 almost no shift, but it gave the smaller shift of Si–H in silicon the wrong sign. All are lines of O, C, Si, Ge or As, so no metal's line was checked, and none was measured at a lone defect in a bulk crystal. They are of the same bond at a surface, at an interface or in a film, where its strain, screening and charge differ. Our shift was too large in 13 of the 14 where our defect was charged (mostly O–H), and too small in 15 of the 22 where it was neutral. On 6 shifts between two forms of a guest, mostly in heavily doped or implanted samples, r²SCAN's mean miss was 2.55 eV (89%), with every sign right. Most of that miss is from two shifts in SiO₂ between forms of opposite charge, which it made about 2.5 times too large.", "known_error": "In our tests in r²SCAN, a cell about twice as large moved 35 shifts at 16 charged defects by a mean 0.02 eV (1.5% of their mean size) and at most 0.08, and 12 shifts at 6 neutral ones by a mean 0.04 eV (6%) and at most 0.15, at a deep defect in silicon. A cutoff of 600 eV with harder PAW files for the light elements moved 20 shifts by a mean 0.01 eV (0.7%). Like atoms' core levels in the perfect cells differ by up to 0.04 eV, and mostly by under 0.01, so a shift of under 0.1 eV means little. Searching 61 defects again, with three times the random moves, found a lower state at 7 of their 183 stable charges (4%).", "notes": ["With one k-point, atoms that should be alike beside a deep defect in silicon can differ in their places and shifts, and the most shifted of them is the one given. ", "Bi's PAW file holds its 5s and 5p shells frozen. It wasn't tested, but in our tests on gas molecules such files made W's and Pt's 4f shifts 31 and 4% larger than all-electron ΔSCF's in PySCF.", "In our tests on a few gas molecules, the frozen core of this PAW file for Si made Si 2p shifts about 10% larger than all-electron ΔSCF's in PySCF with bonds to F or Cl, and about 20% with bonds to O."], "lines": [{"line": "C 1s", "atom": "C1", "which": "the defect's own C", "neighbours_in_r²SCAN": "3 Si at 1.99 Å and 1 Bi at 2.40 Å", "against": "the line of C_Si(0) in the same crystal", "note": "With the hole the lowest empty level lies only 0.20 eV in r²SCAN and 0.08 eV in PBEsol above the highest filled one, at this k-point, and the far atoms feel only part of the charge that they do of a hole in the perfect crystal (74% in PBEsol). So some charge may have fallen towards that hole, or another final state may lie close by, and this shift is less sure.", "shift_eV": {"r²SCAN": 0.25, "HSE06": 0.3, "PBEsol": 0.23}, "agreement_between_methods": "The three methods agree on the sign. They span 0.07 eV, or 27% of their mean size.", "parts_in_r²SCAN_eV": {"initial_state": 0.48, "screening": -0.23}, "alignment_and_images_included_in_r²SCAN_eV": 0.25, "reference_sites_in_r²SCAN": [{"neighbours": "4 Si at 2.01 to 2.02 Å"}]}, {"line": "Bi 4f", "atom": "Bi2", "which": "the defect's own Bi", "neighbours_in_r²SCAN": "1 C at 2.40 Å and 3 Si at 2.66 Å", "against": "the line of Bi_Si(+1) in the same crystal", "note": "With the hole the lowest empty level lies only 0.13 eV in PBEsol above the highest filled one, at this k-point. So some charge may have fallen towards that hole, or another final state may lie close by, and this shift is less sure.", "shift_eV": {"r²SCAN": 0.25, "HSE06": 0.29, "PBEsol": 0.22}, "agreement_between_methods": "The three methods agree on the sign. They span 0.07 eV, or 28% of their mean size.", "parts_in_r²SCAN_eV": {"initial_state": 0.28, "screening": -0.03}, "alignment_and_images_included_in_r²SCAN_eV": -0.03, "reference_sites_in_r²SCAN": [{"neighbours": "4 Si at 2.62 Å"}]}, {"line": "Si 2p", "atom": "Si3", "which": "the Si whose bonds the defect changes most, or one of several such, which is on or near a site of its own, 2.0 Å from the nearest part of the defect", "neighbours_in_r²SCAN": "1 C at 1.99 Å and 3 Si at 2.38 to 2.41 Å", "against": "the line of Si in the perfect crystal", "shift_eV": {"r²SCAN": 0.89, "HSE06": 0.91, "PBEsol": 0.82}, "agreement_between_methods": "The three methods agree on the sign. They span 0.09 eV, or 10% of their mean size.", "parts_in_r²SCAN_eV": {"initial_state": 0.86, "screening": 0.03}, "alignment_and_images_included_in_r²SCAN_eV": 0.22, "reference_sites_in_r²SCAN": [{"neighbours": "4 Si at 2.36 Å"}]}], "structure_in_r²SCAN": {"shape": "One C lies on a 4-fold site of Si, with 3 Si at 1.99 Å and 1 Bi at 2.40 Å. One Bi lies on a 4-fold site of Si, with 1 C at 2.40 Å and 3 Si at 2.66 Å. Those two atoms are 2.40 Å apart.", "largest_force_eV_per_Å": 0.02, "triplet_above_the_closed_shell_at_this_structure_and_k_point_eV": 0.88, "nearest_and_most_shifted_atoms": {"columns": "atom, x, y and z (Å from the defect's middle), and initial-state shift (eV; Bi 4f, C 1s and Si 2p) from its own site in the perfect crystal, or for one of the defect's own atoms from its reference", "rows": ["C1 -0.692 -0.692 0.692 +0.48", "Bi2 0.693 0.692 -0.692 +0.28", "Si3 0.595 -1.762 1.762 +0.86", "Si4 -1.762 -1.762 -0.595 +0.86", "Si5 -1.762 0.595 1.762 +0.86", "Si6 2.298 -0.691 -2.297 +0.63", "Si7 -0.691 2.297 -2.298 +0.63", "Si8 2.298 2.298 0.691 +0.63", "Si9 -3.232 -3.233 0.566 +0.20", "Si10 -3.232 -0.566 3.233 +0.20", "Si11 -0.566 -3.233 3.233 +0.20", "Si12 -3.198 -0.539 -2.093 +0.33", "Si13 -3.198 2.093 0.539 +0.33", "Si14 2.093 -3.198 0.539 +0.33", "Si15 2.093 -0.539 3.198 +0.33", "Si16 -0.539 -3.198 -2.093 +0.33", "Si17 3.561 0.843 -3.561 +0.35", "Si18 3.561 3.561 -0.842 +0.35"]}, "references": {"Bi_Si(+1)": "One Bi lies on a 4-fold site of Si, with 4 Si at 2.62 Å.", "C_Si(0)": "One C lies on a 4-fold site of Si, with 4 Si at 2.01 to 2.02 Å."}, "primitive_cell_Å": ["0.0000 2.7221 -2.7221", "-2.7221 -2.7221 0.0000", "0.0000 2.7221 2.7221"], "supercell_matrix": [[-3, -6, -3], [-3, 0, 3], [-3, 0, -3]], "nearest_image_Å": 16.3}, "run_times": ["r²SCAN relaxation in VASP, with core levels and a triplet's single point, 2 runs (216 atoms): 983 to 1,048 s each on 16 vCPUs (AMD EPYC, Intel Xeon).", "r²SCAN relaxation of the perfect cell in VASP, with core levels and Bader charges (216 atoms): 645 s on 16 vCPUs (AMD EPYC).", "r²SCAN relaxation in VASP, with core levels, a triplet's single point and Bader charges (216 atoms): 1,351 s on 16 vCPUs (AMD EPYC).", "r²SCAN single point in VASP, and its Bader charges in critic2 (216 atoms): 600 s on 16 vCPUs (AMD EPYC).", "r²SCAN single points without a core hole and with each, in VASP, from a semilocal warm-up, 4 runs (216 atoms): 837 to 1,890 s each on 16 vCPUs (AMD EPYC).", "HSE06 single point without a core hole, in VASP, from a semilocal warm-up, 4 runs (216 atoms): 1,360 to 2,005 s each on 16 vCPUs (AMD EPYC).", "HSE06 single point with a core hole, in VASP, from a semilocal warm-up, 6 runs (216 atoms): 1,426 to 2,600 s each on 16 vCPUs (AMD EPYC).", "PBEsol single points without a core hole and with each, in VASP, from a semilocal warm-up, 4 runs (216 atoms): 415 to 1,103 s each on 16 vCPUs (AMD EPYC).", "PBEsol single point without a core hole, in VASP, from a semilocal warm-up (216 atoms): 205 s on 16 vCPUs (AMD EPYC)."]}